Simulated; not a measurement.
{"material": "Zr on GaAs(001)", "family": "semiconductors under one contact", "design": {"semiconductor": "GaAs", "face": "(001)", "contact": "Zr"}, "name": "Zr on GaAs(001)", "semiconductor": "GaAs", "semiconductor_face": "(001)", "contact": "Zr", "contact_structure": "hcp", "contact_space_group": "P6_3/mmc", "spin": "none, so any magnetic order is left out", "terminating_element": null, "segregated_element": null, "method": "Periodic cells of alternating semiconductor and contact, each with two interfaces and its own orientation of the contact, which takes the strain. The learned potential PET-MAD chose each cell's endings and arrangement. Our DFT code then relaxed all but the semiconductor's middle in r²SCAN (PAW, 480 eV). A barrier joins r²SCAN's Fermi level to the bulk's HSE06 band edges through the electrostatic potential in that middle, with spin–orbit coupling in the valence edge. It and the interface energy are means of the cell's two interfaces. The interface energy is against the bulk semiconductor and the strained contact, whose strain energy is the learned potential's, at the chemical potentials given, which are in the middle of any range that is left free, and against the pure element for any added atoms. That with no reservoir has each cell at the potentials that favour it least, of those that the two crystals allow. A relaxation has settled once its forces are under 0.12 eV/Å and the next step promises under 0.03 eV, or once they are under 0.35 eV/Å and two steps have gained under 0.03 eV.", "check_against_measurements": {"summary": "The calculated electron barriers were compared with 84 published values, for cleanly laid metals and a few silicides on 16 semiconductors, and their difference between two semiconductors under one contact was 0.42 eV off (root mean square), or 0.38 eV without two partly finished cases. Diamond, SiC, GaN and ZnO were then set aside, as their barriers had been 0.6 to 1.2 eV off in separate checks of changing the contact, and on the other eleven it was 0.30 eV off, against 0.58 eV for predicting none, with barriers that were 0.16 eV too low on average, and nearly 0.4 eV on ZnS, ZnTe and CdTe. The difference between two contacts on one III–V crystal was worse than predicting none, and so was that between two nitrides or other such compounds on Si or Ge. On Ge, counting a later comparison, six of the seven contacts that were calculated under 0.35 eV measure 0.49 to 0.60. The ordered alloys, InAs, GaSb, AlSb, AlP, BP, BAs, BeTe, CdSe, the polar faces of CdS, compound contacts on any of these but Si and Ge, hole barriers, interface energies and the effect of changing the face are unchecked.", "properties": {"electron barrier": {"bar": "missed, with an error in a change of 0.42 eV, against a bar of 0.40 and 1.50 for predicting no change, once two partly finished cases are counted", "least_change_taken_as_resolved": "0.45 eV"}}, "failed": {"a barrier's change between two contacts on one III–V crystal": "an error in a change of 0.22 eV, against a bar of 0.40 and 0.17 for predicting no change", "a barrier's change between two nitrides or other such compounds on Si or Ge": "an error in a change of 0.36 eV, against a bar of 0.40 and 0.26 for predicting no change"}}, "notes": ["arsenic's chemical potential is against its layers as r²SCAN relaxed them, which lie much further apart than in grey arsenic", "every interface is clean and at 0 K; the search lets the outer 3 to 4 Å of each crystal mix, which for a reactive metal can take up most or all of the contact, as that may be only 11 Å thick", "the search is short and can miss the lowest arrangement, and the barriers have no image lowering or band bending", "the k-mesh is shifted to leave out the zone's centre, so states at a band's very edge aren't sampled; a negative barrier means that the Fermi level lies in the band, and its size is rough", "VASP supplied the band edges' small steps from the k-mesh to the true extrema, and the spin–orbit shift"], "caution": "Some of these results are doubtful; see the notes after them.", "electron_barrier_eV": 0.02, "hole_barrier_eV": 1.2, "hse06_band_gap_eV": 1.23, "interface_energy_J_per_m2": -1.93, "interface_energy_with_no_reservoir_J_per_m2": -1.7, "values_are": "means over the cells", "cells_without_a_result": 0, "barrier_standard_error_eV": 0.14, "barrier_standard_error_is": "from the 0.14 eV by which such a contact's cells usually scatter", "chemical_potentials_against_the_elements_eV": {"Ga": -0.45, "As": -0.45, "Zr": 0.0}, "cells": [{"contact_face": "(0001)", "contact_strains_percent": [0.9, -2.9], "area_angstrom2": 80.4, "formula": "As45Ga40Zr63", "electron_barrier_eV": 0.02, "hole_barrier_eV": 1.2, "interface_energy_J_per_m2": -1.93, "k_mesh": [6, 2, 1], "largest_force_eV_per_angstrom": 0.093, "relaxation_settled": true, "thickest_mixed_layer_angstrom": 2.7, "contact_atoms": 63, "contact_atoms_over_3.6_angstrom_from_the_semiconductors": 27, "structure_from_the_learned_potential": {"lattice_angstrom": [[4.01, 4.01, 0.0], [-12.029, 8.019, 0.0], [-5.503, 2.501, 41.618]], "species": ["Zr", "Zr", "Zr", "Zr", "Zr", "Zr", "Zr", "Zr", "Zr", "As", "As", "As", "As", "As", "Zr", "Zr", "Zr", "Zr", "Zr", "Zr", "Zr", "Zr", "Zr", "Ga", "Ga", "Ga", "Ga", "Ga", "As", "As", "As", "As", "As", "Ga", "Ga", "Ga", "Ga", "Ga", "As", "As", "As", "As", "As", "Ga", "Ga", "Ga", "Ga", "Ga", "As", "As", "As", "As", "As", "Ga", "Ga", "Ga", "Ga", "Ga", "As", "As", "As", "As", "As", "Ga", "Ga", "Ga", "Ga", "Ga", "As", "As", "As", "As", "As", "Ga", "Ga", "Ga", "Ga", "Ga", "As", "As", "As", "As", "As", "Ga", "Ga", "Ga", "Ga", "Ga", "As", "As", "As", "As", "As", "Ga", "Ga", "Ga", "Ga", "Ga", "Zr", "Zr", "Zr", "Zr", "Zr", "Zr", "Zr", "Zr", "Zr", "As", "As", "As", "As", "As", "Zr", "Zr", "Zr", "Zr", "Zr", "Zr", "Zr", "Zr", "Zr", "Zr", "Zr", "Zr", "Zr", "Zr", "Zr", "Zr", "Zr", "Zr", "Zr", "Zr", "Zr", "Zr", "Zr", "Zr", "Zr", "Zr", "Zr", "Zr", "Zr", "Zr", "Zr", "Zr", "Zr", "Zr", "Zr", "Zr"], "cartesian_positions_angstrom": [[-1.146, 7.114, -15.684], [1.248, 4.781, -15.622], [-7.41, 5.55, -15.599], [-8.601, 10.351, -15.622], [-9.845, 7.593, -15.579], [-6.212, 8.356, -15.546], [0.165, 1.873, -15.52], [-4.127, 6.13, -15.513], [-1.972, 4.008, -15.507], [-8.047, 7.974, -13.464], [3.926, 3.982, -13.439], [-4.017, 8.044, -13.39], [-3.977, 4.056, -13.396], [-0.05, 3.913, -13.351], [-2.006, 6.001, -12.826], [-2.053, 2.047, -12.819], [1.946, 1.919, -12.821], [-6.079, 10.0, -12.79], [-5.936, 6.045, -12.778], [-8.076, 8.051, -10.706], [-8.097, 11.856, -10.707], [-3.995, 7.975, -10.669], [-3.944, 4.164, -10.674], [-1.724, 5.982, -10.148], [1.677, 2.038, -10.139], [-1.917, 2.021, -10.113], [-6.001, 9.997, -10.098], [-6.064, 6.026, -10.091], [-10.027, 8.038, -8.58], [-2.009, 7.981, -8.565], [-2.023, 4.006, -8.561], [2.034, 4.014, -8.566], [-6.02, 8.012, -8.54], [0.008, 4.01, -7.131], [-3.99, 4.004, -7.074], [3.987, 3.999, -7.075], [-4.004, 8.008, -7.063], [-8.039, 8.025, -7.069], [0.007, 2.012, -5.707], [-8.019, 6.013, -5.697], [-8.012, 10.023, -5.681], [-0.005, 5.999, -5.701], [-4.016, 6.004, -5.683], [-6.015, 10.024, -4.253], [-2.005, 6.015, -4.253], [-6.015, 6.015, -4.253], [2.005, 2.005, -4.253], [-2.005, 2.005, -4.253], [-10.024, 8.019, -2.835], [-6.015, 4.01, -2.835], [-6.015, 8.019, -2.835], [2.005, 4.01, -2.835], [-2.005, 4.01, -2.835], [-4.01, 8.019, -1.418], [0.0, 4.01, -1.418], [-4.01, 4.01, -1.418], [-8.019, 8.019, -1.418], [0.0, 0.0, -1.418], [-8.019, 6.015, 0.0], [0.0, 6.015, 0.0], [-4.01, 6.015, 0.0], [-8.019, 10.024, 0.0], [0.0, 2.005, 0.0], [-2.005, 6.015, 1.418], [2.005, 2.005, 1.418], [-2.005, 2.005, 1.418], [-6.015, 6.015, 1.418], [-6.015, 10.024, 1.418], [-2.005, 8.019, 2.835], [2.005, 4.01, 2.835], [-2.005, 4.01, 2.835], [-6.015, 8.019, 2.835], [-10.024, 8.019, 2.835], [0.0, 4.01, 4.253], [-8.019, 8.019, 4.253], [0.0, 0.0, 4.253], [-4.01, 4.01, 4.253], [-4.01, 8.019, 4.253], [-0.004, 6.008, 5.68], [-8.014, 10.03, 5.683], [0.0, 2.005, 5.696], [-4.021, 6.008, 5.705], [-8.009, 6.018, 5.7], [-2.014, 2.027, 7.064], [-10.016, 10.018, 7.066], [-2.0, 6.047, 7.074], [-6.014, 10.0, 7.076], [-6.018, 6.012, 7.128], [2.011, 4.019, 8.536], [-6.014, 8.034, 8.566], [-2.015, 7.999, 8.568], [-9.981, 8.019, 8.564], [-2.024, 4.017, 8.572], [-0.009, 0.054, 10.082], [0.023, 3.985, 10.092], [-4.03, 7.961, 10.118], [-4.041, 4.314, 10.133], [-7.983, 7.734, 10.154], [-9.976, 10.007, 10.666], [-6.172, 9.967, 10.68], [-2.047, 2.054, 10.695], [-1.842, 6.083, 10.698], [-8.047, 11.961, 12.77], [0.02, 4.085, 12.778], [-3.932, 4.07, 12.813], [-4.057, 8.073, 12.822], [-8.023, 8.041, 12.829], [-5.918, 6.072, 13.358], [1.978, 2.041, 13.384], [-6.066, 10.001, 13.4], [-1.984, 6.09, 13.425], [-1.965, 2.036, 13.444], [-8.143, 10.149, 15.514], [-6.006, 7.992, 15.509], [-3.865, 5.847, 15.523], [1.667, 4.233, 15.546], [-1.573, 3.8, 15.571], [-0.362, 6.6, 15.619], [0.506, 1.38, 15.609], [-6.794, 4.778, 15.636], [-9.11, 7.144, 15.698], [-0.209, 4.758, 18.205], [-1.217, 1.722, 18.159], [-2.442, 6.974, 18.157], [-3.392, 3.963, 18.218], [-4.712, 9.226, 18.162], [-5.619, 6.155, 18.169], [-11.0, 7.488, 18.168], [-7.804, 8.374, 18.233], [1.992, 2.521, 18.163], [-1.548, 3.529, 20.766], [1.628, 4.398, 20.778], [-3.768, 5.78, 20.778], [-0.633, 6.615, 20.762], [-5.973, 7.976, 20.78], [-6.856, 4.855, 20.771], [-8.207, 10.209, 20.78], [-9.126, 7.072, 20.766], [0.692, 1.325, 20.776], [-0.225, 4.732, 23.376], [-1.192, 1.741, 23.444], [-2.428, 6.963, 23.449], [-3.436, 3.909, 23.367], [-4.697, 9.241, 23.451], [-5.615, 6.15, 23.442], [-10.969, 7.5, 23.442], [-7.836, 8.327, 23.363], [2.029, 2.539, 23.449]]}, "structure_relaxed_in_r2scan": {"lattice_angstrom": [[4.01, 4.01, 0.0], [-12.029, 8.019, 0.0], [-5.322, 2.578, 41.587]], "species": ["Zr", "Zr", "Zr", "Zr", "Zr", "Zr", "Zr", "Zr", "Zr", "As", "As", "As", "As", "As", "Zr", "Zr", "Zr", "Zr", "Zr", "Zr", "Zr", "Zr", "Zr", "Ga", "Ga", "Ga", "Ga", "Ga", "As", "As", "As", "As", "As", "Ga", "Ga", "Ga", "Ga", "Ga", "As", "As", "As", "As", "As", "Ga", "Ga", "Ga", "Ga", "Ga", "As", "As", "As", "As", "As", "Ga", "Ga", "Ga", "Ga", "Ga", "As", "As", "As", "As", "As", "Ga", "Ga", "Ga", "Ga", "Ga", "As", "As", "As", "As", "As", "Ga", "Ga", "Ga", "Ga", "Ga", "As", "As", "As", "As", "As", "Ga", "Ga", "Ga", "Ga", "Ga", "As", "As", "As", "As", "As", "Ga", "Ga", "Ga", "Ga", "Ga", "Zr", "Zr", "Zr", "Zr", "Zr", "Zr", "Zr", "Zr", "Zr", "As", "As", "As", "As", "As", "Zr", "Zr", "Zr", "Zr", "Zr", "Zr", "Zr", "Zr", "Zr", "Zr", "Zr", "Zr", "Zr", "Zr", "Zr", "Zr", "Zr", "Zr", "Zr", "Zr", "Zr", "Zr", "Zr", "Zr", "Zr", "Zr", "Zr", "Zr", "Zr", "Zr", "Zr", "Zr", "Zr", "Zr", "Zr", "Zr"], "cartesian_positions_angstrom": [[-1.284, 7.188, -15.653], [1.03, 4.926, -15.7], [-7.44, 5.573, -15.608], [-8.686, 10.514, -15.638], [-9.814, 7.652, -15.548], [-6.303, 8.447, -15.561], [0.156, 1.884, -15.534], [-4.204, 6.14, -15.537], [-2.017, 4.03, -15.53], [-8.011, 7.962, -13.432], [4.047, 3.989, -13.421], [-4.0, 7.973, -13.431], [-3.958, 4.044, -13.414], [-0.066, 3.872, -13.37], [-1.986, 5.935, -12.775], [-2.033, 1.994, -12.815], [2.018, 1.934, -12.796], [-6.016, 9.995, -12.779], [-5.968, 5.992, -12.775], [-8.053, 7.992, -10.718], [-8.016, 11.903, -10.737], [-3.97, 8.005, -10.719], [-3.925, 4.088, -10.727], [-1.766, 6.026, -10.088], [1.699, 2.056, -10.093], [-1.779, 2.051, -10.106], [-6.002, 9.968, -10.076], [-5.991, 6.022, -10.079], [-10.033, 8.012, -8.532], [-2.011, 8.014, -8.506], [-1.998, 4.03, -8.542], [2.025, 4.014, -8.544], [-5.999, 7.996, -8.49], [0.017, 4.015, -7.123], [-3.967, 4.005, -7.078], [3.965, 3.992, -7.067], [-3.997, 8.013, -7.04], [-8.031, 8.02, -7.073], [0.006, 2.015, -5.684], [-8.022, 6.02, -5.667], [-8.014, 10.015, -5.662], [-0.002, 6.004, -5.677], [-4.012, 6.003, -5.66], [-6.015, 10.024, -4.253], [-2.005, 6.015, -4.253], [-6.015, 6.015, -4.253], [2.005, 2.005, -4.253], [-2.005, 2.005, -4.253], [-10.024, 8.019, -2.835], [-6.015, 4.01, -2.835], [-6.015, 8.019, -2.835], [2.005, 4.01, -2.835], [-2.005, 4.01, -2.835], [-4.01, 8.019, -1.418], [0.0, 4.01, -1.418], [-4.01, 4.01, -1.418], [-8.019, 8.019, -1.418], [0.0, 0.0, -1.418], [-8.019, 6.015, 0.0], [0.0, 6.015, 0.0], [-4.01, 6.015, 0.0], [-8.019, 10.024, 0.0], [0.0, 2.005, 0.0], [-2.005, 6.015, 1.418], [2.005, 2.005, 1.418], [-2.005, 2.005, 1.418], [-6.015, 6.015, 1.418], [-6.015, 10.024, 1.418], [-2.005, 8.019, 2.835], [2.005, 4.01, 2.835], [-2.005, 4.01, 2.835], [-6.015, 8.019, 2.835], [-10.024, 8.019, 2.835], [0.0, 4.01, 4.253], [-8.019, 8.019, 4.253], [0.0, 0.0, 4.253], [-4.01, 4.01, 4.253], [-4.01, 8.019, 4.253], [0.009, 6.008, 5.661], [-8.008, 10.026, 5.66], [-0.005, 2.007, 5.669], [-4.02, 6.007, 5.683], [-8.009, 6.016, 5.675], [-2.006, 2.011, 7.074], [-10.017, 10.004, 7.04], [-1.989, 6.055, 7.065], [-6.01, 9.976, 7.076], [-6.02, 5.992, 7.122], [2.025, 3.987, 8.491], [-6.039, 8.007, 8.54], [-2.013, 7.994, 8.544], [-10.018, 8.018, 8.504], [-2.001, 4.014, 8.531], [-0.008, -0.023, 10.079], [0.051, 3.988, 10.077], [-4.062, 7.78, 10.105], [-4.065, 4.312, 10.088], [-8.03, 7.772, 10.085], [-10.012, 9.982, 10.721], [-6.094, 9.939, 10.722], [-1.984, 2.026, 10.714], [-1.887, 6.003, 10.732], [-8.004, 11.973, 12.772], [0.026, 4.001, 12.779], [-3.959, 3.984, 12.791], [-4.008, 8.044, 12.815], [-7.947, 7.985, 12.771], [-5.88, 6.064, 13.37], [2.051, 1.996, 13.435], [-6.061, 9.958, 13.405], [-1.99, 5.959, 13.417], [-1.968, 1.986, 13.424], [-8.143, 10.19, 15.554], [-6.009, 8.002, 15.517], [-3.861, 5.825, 15.539], [1.632, 4.265, 15.553], [-1.618, 3.724, 15.566], [-0.475, 6.62, 15.625], [0.483, 1.391, 15.638], [-6.88, 4.915, 15.716], [-9.182, 7.242, 15.65], [-0.209, 4.804, 18.143], [-1.233, 1.746, 18.146], [-2.479, 7.002, 18.128], [-3.384, 4.01, 18.152], [-4.785, 9.289, 18.135], [-5.585, 6.217, 18.191], [-11.019, 7.531, 18.164], [-7.81, 8.407, 18.137], [1.978, 2.56, 18.145], [-1.581, 3.484, 20.792], [1.585, 4.409, 20.816], [-3.769, 5.752, 20.821], [-0.707, 6.638, 20.786], [-6.048, 7.993, 20.802], [-6.949, 4.801, 20.815], [-8.276, 10.192, 20.796], [-9.137, 7.077, 20.792], [0.65, 1.325, 20.835], [-0.2, 4.838, 23.405], [-1.128, 1.817, 23.482], [-2.4, 7.094, 23.49], [-3.387, 3.962, 23.414], [-4.645, 9.364, 23.442], [-5.574, 6.208, 23.367], [-10.911, 7.588, 23.43], [-7.794, 8.409, 23.418], [2.067, 2.63, 23.456]]}}], "notes_on_the_results": {"notes": ["in cell 1 the two interfaces together are rich in the semiconductor's anions, as the search could choose among a face's endings and add atoms; a real contact with fewer to draw on could have another barrier", "at electron barriers under 0.23 eV the Fermi level is inside r²SCAN's own conduction band, whose electrons may hold the barrier up", "in its cell the two crystals have mixed, so the interface isn't abrupt: the barrier there is that of the mixed layer found, and not of the contact's own crystal and face, and the interface energy includes the heat of that reaction, as far as this thin cell and short search let it go", "the search could add or remove atoms at the chemical potentials given, as if from a reservoir, and the interface energy includes what that gained; had the two crystals been their only source, with pure elements left over, the same cells would give −1.70 J/m², or less if those elements reacted in turn", "the calculated gap is 0.2 to 0.4 eV narrower than the measured one"]}, "run_times": ["structure search with the learned potential PET-MAD, 2 runs (82 to 148 atoms): 270 to 648 s each on 16 vCPUs (AMD EPYC, Intel Xeon).", "r²SCAN relaxation in our DFT code (148 atoms): 267 s on 16 vCPUs (AMD EPYC).", "r²SCAN single point in our DFT code (148 atoms): 283 s on 60 vCPUs (AMD EPYC)."]}